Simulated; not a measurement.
{"material": "amorphous SiO₂/largely crystalline HfO₂ with an oxide layer of 75% Tc and 25% Te", "family": "dipole layers between amorphous silica and largely crystalline hafnia", "design": {"dopant": "Te", "codopant": "Tc", "share": 75}, "added_cations_1e14_per_cm2": {"Tc": 5.44, "Te": 1.81}, "method": "Learned potentials made this structure. NEP89 quenched the two films, and PET-MAD relaxed them, and then, with every mass set to 25 u, melted the middle of the stack at 5000 K, held it at 3200 K for 4.5 ps, cooled it to 1400 K in 9 ps and then to 100 K, and relaxed it. r²SCAN at 500 eV (PAW, Γ point, dipole correction) then relaxed it for up to 12 steps, towards 0.12 eV/Å. Atoms tagged 0 stayed where the potentials put them, and those tagged 2 moved as one body. The undoped stacks' and crystalline oxides' values were calculated beforehand in the DFT code, with the same PAW files. A threshold shift is the vacuum step of a blank, which is the same stack with a layer of HfO₂, less this stack's. In trials with Tc alone, no chain of bonds joined the silica to the hafnia in 8 of 11 cells. The shift of such a cell is that of two separate faces with the oxide between them, and not of a bonded gate stack.", "check_against_measurements": "This method missed its check: for six elements, differences between mean shifts were 0.32 V off, where 0.25 was allowed and predicting no change gives 0.44. That supports a large change's direction, and not its size. The other quantities are unchecked. No measured shift was compared for Tc. No measured shift was compared for Te.", "limits": "There is no silicon channel, gate metal or fixed charge, and the layer was put at the interface by hand. The potentials have no explicit long-range electrostatics. PET-MAD's energies favour large dipoles more than r²SCAN's do, so it probably exaggerates differences between layers. The slab's free faces can set its gap. The melt's height is fixed by an assumed volume for each oxide, which the added thickness mostly repeats.", "note": "This is one small glass. Its step scatters from glass to glass by 0.6 to 1.2 V, depending on the layer, so only the mean of many is a prediction. A state's shares are as the DFT code divides it among the atoms, and another division would give other shares.", "zero_of_the_shifts": "The blank only adds HfO₂ to HfO₂, which should shift nothing, yet its vacuum step lies 0.26 ± 0.05 V from that of the stack with no layer, for an unknown cause. So the zero of these shifts is unsure by about that much, and those from the blank were mostly more negative than the measured ones.", "left_out_of_the_mean_because": "the gap was under 0.2 eV", "r2SCAN": {"vacuum_step_hafnia_less_silica_eV": -2.631, "slab_gap_eV": 0.009, "highest_filled_state_shares": {"O": 0.87, "Si": 0.03, "Hf": 0.0, "Tc": 0.01, "Te": 0.08}, "lowest_empty_state_shares": {"O": 0.46, "Si": 0.0, "Hf": 0.02, "Tc": 0.52, "Te": 0.0}, "threshold_shift_V": 0.79, "largest_force_left_eV_per_angstrom": 0.822, "dopants": {"Tc": {"effective_coordination_number": 3.93, "oxygen_bond_angstrom": 1.731, "share_of_its_oxygens_on_Si": 0.0, "share_of_its_oxygens_on_Hf": 0.5}, "Te": {"effective_coordination_number": 3.38, "oxygen_bond_angstrom": 1.898, "share_of_its_oxygens_on_Si": 0.86, "share_of_its_oxygens_on_Hf": 0.0}}, "Si_O_Si_bridges": 45, "oxygens_on_one_Si": 7, "O_O_bonds": 0}, "structure_from_the_learned_potentials": {"cell_angstrom": [10.5, 10.5, 32.0], "elements": "O Si O Si O O Si Si O Si O Si O O O O Si O O O O Si Si O O O Si O O O O O Si O O O O Si O O O O Si O O Si Si Si O O O Si O O Si O O O O O O Si Si O O O O O Si Si Si Si O Hf O O Hf O O O Hf Hf O O O Hf O Hf O Hf O O Hf O O O O Hf O O O O O Hf Hf O O Hf Hf O O Hf Hf O Hf O O Hf O O O O O O O O Hf O Hf O Hf O O O O O O Hf O O O Hf Hf Hf O O O O O O O Tc O O O O O Tc O O Tc O Tc O O Tc O O Te O O O O Tc O O Te", "tags": "001110000111110001010111100110010101011101101011111100110110000000000011112222222112121111212222121111112121222222222121111222211122121211112111111111111111111111111111111111111", "positions_angstrom": [[10.264, 2.8, 5.454], [2.263, 7.018, 6.999], [4.134, 5.08, 12.887], [6.92, 9.822, 12.04], [3.658, 8.59, 10.61], [3.798, 2.827, 8.244], [10.419, 5.594, 7.494], [8.931, 3.667, 5.963], [3.517, 6.931, 5.996], [3.964, 9.211, 12.223], [4.528, 1.006, 10.107], [3.648, 2.35, 9.807], [7.955, 4.66, 9.747], [7.072, 0.07, 10.593], [2.628, 7.058, 8.579], [5.298, 7.05, 7.82], [6.586, 6.3, 8.412], [3.444, 7.396, 15.941], [7.691, 7.498, 8.477], [9.107, 6.938, 10.687], [1.378, 5.684, 6.816], [8.578, 7.247, 12.189], [5.413, 1.029, 13.798], [9.071, 2.42, 9.92], [0.166, 0.291, 10.921], [4.754, 1.205, 6.302], [3.985, 2.627, 6.639], [6.596, 2.197, 9.232], [8.152, 8.796, 12.329], [5.816, 10.239, 8.273], [1.142, 0.468, 6.085], [4.329, 10.37, 13.494], [9.658, 3.0, 8.525], [5.034, 2.49, 13.171], [2.437, 2.69, 6.091], [9.726, 6.89, 13.269], [10.167, 6.987, 8.271], [6.975, 5.226, 10.985], [4.168, 3.501, 10.815], [6.84, 0.501, 13.153], [7.506, 3.908, 5.177], [1.058, 8.261, 10.407], [6.02, 0.696, 9.554], [3.308, 9.922, 7.395], [10.302, 5.114, 15.487], [5.055, 7.336, 6.232], [0.328, 9.606, 9.874], [9.081, 7.651, 9.243], [5.996, 6.003, 9.95], [6.871, 3.637, 11.512], [9.314, 9.212, 9.445], [3.07, 6.327, 12.69], [1.452, 8.335, 6.491], [1.031, 9.946, 8.491], [2.518, 7.57, 10.138], [2.124, 1.944, 10.242], [5.306, 8.948, 6.009], [2.553, 6.276, 11.142], [2.553, 10.219, 11.908], [5.923, 6.235, 5.367], [10.247, 4.506, 8.677], [1.723, 9.815, 7.069], [6.281, 4.722, 5.938], [6.855, 5.044, 7.427], [4.933, 3.802, 6.01], [8.547, 2.899, 7.346], [9.44, 5.187, 6.273], [0.447, 2.175, 7.94], [0.943, 2.064, 6.37], [4.836, 10.209, 6.967], [3.994, 3.5, 12.454], [7.595, 3.085, 10.132], [3.559, 7.82, 13.073], [9.334, 7.25, 22.744], [0.548, 6.284, 26.76], [0.542, 8.726, 26.821], [9.297, 2.338, 26.398], [2.293, 6.333, 24.801], [4.043, 6.283, 26.758], [2.294, 1.085, 24.817], [2.293, 7.579, 26.39], [6.167, 0.737, 17.174], [5.534, 5.979, 20.716], [9.294, 9.058, 25.008], [2.408, 10.031, 15.944], [5.796, 2.338, 26.399], [2.284, 9.059, 18.581], [5.473, 1.67, 22.794], [8.677, 3.456, 20.163], [2.211, 5.98, 22.579], [5.791, 6.337, 24.8], [3.122, 2.052, 19.921], [0.546, 4.92, 25.283], [2.294, 3.803, 25.002], [7.545, 8.726, 26.823], [0.545, 3.482, 26.817], [7.537, 4.806, 23.186], [9.294, 7.581, 26.391], [0.11, 2.314, 22.294], [8.573, 5.344, 17.938], [0.531, 4.984, 23.137], [4.669, 7.681, 22.394], [4.075, 5.224, 23.194], [9.199, 0.604, 22.516], [4.044, 10.172, 25.299], [0.494, 10.417, 23.28], [9.297, 6.333, 24.804], [9.189, 3.937, 22.189], [7.546, 10.174, 25.301], [5.796, 3.808, 25.004], [7.546, 1.04, 26.776], [2.295, 2.335, 26.399], [0.544, 10.172, 25.3], [9.298, 3.804, 25.0], [7.548, 4.92, 25.28], [0.548, 1.038, 26.776], [4.043, 8.724, 26.819], [8.406, 9.179, 19.821], [4.046, 1.038, 26.775], [8.197, 8.194, 17.918], [7.88, 7.869, 15.14], [10.297, 8.554, 19.562], [4.467, 10.376, 23.148], [5.796, 9.062, 25.012], [7.548, 3.482, 26.814], [5.795, 1.089, 24.817], [5.794, 7.58, 26.39], [7.416, 10.376, 23.277], [7.233, 1.746, 20.03], [3.62, 2.329, 22.596], [4.044, 4.919, 25.282], [2.293, 9.058, 25.008], [2.775, 6.992, 20.675], [9.295, 1.084, 24.818], [9.179, 5.838, 21.454], [7.543, 6.285, 26.754], [5.528, 3.151, 21.053], [1.423, 8.667, 20.541], [9.403, 2.756, 17.497], [5.91, 6.279, 16.146], [4.044, 3.481, 26.815], [1.859, 1.28, 22.578], [6.049, 9.199, 22.303], [5.939, 6.012, 22.715], [4.127, 4.301, 18.978], [8.917, 0.621, 20.502], [6.668, 8.368, 20.529], [0.918, 7.583, 22.306], [4.326, 9.194, 20.33], [7.983, 10.46, 16.253], [0.54, 4.51, 18.876], [9.447, 4.059, 18.556], [5.592, 8.96, 11.947], [7.216, 0.019, 18.834], [5.638, 1.281, 15.378], [1.384, 1.136, 17.864], [9.107, 9.03, 21.849], [4.593, 7.522, 20.362], [1.842, 6.006, 13.733], [1.861, 10.482, 21.122], [2.537, 10.461, 17.55], [4.584, 7.142, 18.491], [4.896, 7.457, 16.761], [5.604, 9.053, 16.663], [2.52, 2.916, 12.8], [8.593, 8.818, 16.322], [10.256, 8.825, 16.111], [7.265, 7.557, 22.992], [1.503, 1.285, 11.976], [2.581, 4.425, 21.195], [6.454, 2.336, 18.3], [7.368, 6.132, 12.264], [7.852, 2.302, 22.315], [3.848, 3.483, 20.401], [4.173, 0.573, 17.819], [6.03, 0.586, 21.217], [0.115, 5.196, 13.728]]}, "structure_after_r2SCAN": {"cell_angstrom": [10.5, 10.5, 32.0], "elements": "O Si O Si O O Si Si O Si O Si O O O O Si O O O O Si Si O O O Si O O O O O Si O O O O Si O O O O Si O O Si Si Si O O O Si O O Si O O O O O O Si Si O O O O O Si Si Si Si O Hf O O Hf O O O Hf Hf O O O Hf O Hf O Hf O O Hf O O O O Hf O O O O O Hf Hf O O Hf Hf O O Hf Hf O Hf O O Hf O O O O O O O O Hf O Hf O Hf O O O O O O Hf O O O Hf Hf Hf O O O O O O O Tc O O O O O Tc O O Tc O Tc O O Tc O O Te O O O O Tc O O Te", "tags": "001110000111110001010111100110010101011101101011111100110110000000000011112222222112121111212222121111112121222222222121111222211122121211112111111111111111111111111111111111111", "positions_angstrom": [[10.264, 2.8, 5.454], [2.263, 7.018, 6.999], [4.046, 5.025, 12.928], [6.841, 9.789, 12.058], [3.565, 8.614, 10.633], [3.798, 2.827, 8.244], [10.419, 5.594, 7.494], [8.931, 3.667, 5.963], [3.517, 6.931, 5.996], [3.888, 9.153, 12.265], [4.491, 0.991, 10.099], [3.633, 2.347, 9.796], [7.962, 4.641, 9.753], [6.986, 0.058, 10.638], [2.628, 7.058, 8.579], [5.298, 7.05, 7.82], [6.586, 6.3, 8.412], [3.461, 6.652, 15.79], [7.691, 7.498, 8.477], [9.09, 6.941, 10.67], [1.378, 5.684, 6.816], [8.556, 7.25, 12.159], [5.331, 0.961, 13.866], [9.069, 2.408, 9.921], [0.146, 0.27, 10.916], [4.754, 1.205, 6.302], [3.985, 2.627, 6.639], [6.586, 2.181, 9.234], [8.088, 8.785, 12.3], [5.816, 10.239, 8.273], [1.142, 0.468, 6.085], [4.237, 10.3, 13.527], [9.658, 3.0, 8.525], [4.993, 2.436, 13.245], [2.437, 2.69, 6.091], [9.753, 6.988, 13.215], [10.167, 6.987, 8.271], [6.981, 5.203, 10.979], [4.146, 3.464, 10.85], [6.745, 0.418, 13.224], [7.506, 3.908, 5.177], [1.025, 8.25, 10.41], [5.988, 0.694, 9.552], [3.308, 9.922, 7.395], [10.187, 5.66, 15.678], [5.055, 7.336, 6.232], [0.306, 9.594, 9.848], [9.076, 7.651, 9.227], [6.007, 6.005, 9.963], [6.849, 3.614, 11.506], [9.294, 9.218, 9.433], [2.974, 6.26, 12.702], [1.452, 8.335, 6.491], [1.031, 9.946, 8.491], [2.463, 7.532, 10.127], [2.099, 1.944, 10.236], [5.306, 8.948, 6.009], [2.527, 6.244, 11.131], [2.528, 10.224, 11.955], [5.923, 6.235, 5.367], [10.247, 4.506, 8.677], [1.723, 9.815, 7.069], [6.281, 4.722, 5.938], [6.855, 5.044, 7.427], [4.933, 3.802, 6.01], [8.547, 2.899, 7.346], [9.44, 5.187, 6.273], [0.447, 2.175, 7.94], [0.943, 2.064, 6.37], [4.836, 10.209, 6.967], [3.967, 3.447, 12.483], [7.59, 3.069, 10.127], [3.462, 7.762, 13.08], [8.969, 6.381, 22.714], [0.184, 5.319, 26.745], [0.179, 7.761, 26.807], [8.934, 1.373, 26.384], [1.93, 5.368, 24.787], [3.68, 5.318, 26.744], [1.931, 0.121, 24.803], [1.93, 6.614, 26.376], [5.888, 0.252, 17.202], [5.271, 5.097, 20.648], [8.93, 8.093, 24.994], [2.315, 9.285, 15.873], [5.433, 1.373, 26.384], [2.095, 8.282, 18.492], [5.1, 0.744, 22.808], [8.424, 2.643, 20.266], [1.833, 5.013, 22.564], [5.428, 5.372, 24.786], [2.799, 1.094, 19.966], [0.183, 3.956, 25.269], [1.931, 2.839, 24.987], [7.182, 7.761, 26.809], [0.182, 2.518, 26.803], [7.156, 3.85, 23.191], [8.931, 6.617, 26.377], [-0.23, 1.341, 22.352], [7.782, 5.298, 18.92], [0.19, 4.023, 23.147], [4.366, 6.726, 22.292], [3.721, 4.297, 23.165], [8.855, -0.367, 22.518], [3.681, 9.208, 25.285], [0.138, 9.416, 23.271], [8.934, 5.369, 24.79], [8.857, 2.984, 22.293], [7.182, 9.209, 25.287], [5.433, 2.844, 24.99], [7.183, 0.076, 26.762], [1.932, 1.371, 26.385], [0.181, 9.208, 25.286], [8.935, 2.839, 24.985], [7.185, 3.955, 25.266], [0.185, 0.074, 26.761], [3.679, 7.759, 26.805], [8.095, 8.384, 19.702], [3.683, 0.073, 26.76], [8.091, 7.754, 17.662], [7.714, 7.701, 14.879], [10.017, 7.762, 19.516], [4.104, 9.442, 23.128], [5.432, 8.097, 24.997], [7.185, 2.518, 26.8], [5.432, 0.125, 24.803], [5.431, 6.615, 26.376], [7.053, 9.413, 23.255], [6.952, 0.945, 20.107], [3.237, 1.404, 22.58], [3.681, 3.955, 25.268], [1.93, 8.094, 24.994], [2.582, 6.036, 20.446], [8.932, 0.12, 24.804], [8.818, 4.904, 21.508], [7.18, 5.321, 26.74], [5.165, 2.305, 21.173], [1.178, 7.746, 20.392], [8.938, 3.22, 17.544], [6.022, 5.809, 15.992], [3.681, 2.516, 26.801], [1.509, 0.294, 22.584], [5.682, 8.298, 22.194], [5.592, 5.08, 22.696], [3.785, 3.371, 19.078], [8.602, -0.247, 20.506], [6.383, 7.525, 20.416], [0.637, 6.602, 22.15], [4.029, 8.26, 20.42], [7.724, 10.143, 16.266], [-0.036, 4.623, 19.296], [8.91, 4.035, 19.018], [5.51, 8.904, 11.987], [6.877, -0.68, 18.816], [5.459, 1.074, 15.473], [1.089, 0.324, 17.746], [8.752, 8.111, 21.779], [4.334, 6.58, 20.222], [1.732, 5.925, 13.707], [1.524, 9.522, 21.111], [2.315, 9.714, 17.481], [4.532, 6.382, 18.365], [4.885, 6.839, 16.638], [5.391, 8.498, 16.581], [2.507, 2.812, 12.813], [8.439, 8.544, 16.131], [10.083, 8.719, 15.88], [6.913, 6.627, 22.935], [1.466, 1.291, 11.933], [2.141, 3.479, 21.196], [6.195, 1.723, 18.446], [7.395, 6.092, 12.27], [7.524, 1.363, 22.344], [3.47, 2.534, 20.481], [3.898, -0.066, 17.81], [5.685, -0.265, 21.213], [-0.055, 5.343, 13.953]]}, "run_times": ["melt and quench of 2 cells with the learned potential PET-MAD, 64 runs (177 atoms): 2,347 to 5,969 s each on 4 vCPUs (AMD EPYC, Intel Xeon).", "r²SCAN relaxation, 125 runs (177 atoms): 145 to 1,381 s each on 16 vCPUs (AMD EPYC, Intel Xeon).", "HSE06 single point, 3 runs (177 atoms): 746 to 1,164 s each on 16 vCPUs (AMD EPYC)."]}